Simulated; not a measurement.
{"formula": "Hf2TaCo", "space_group": "P4/mmm", "property": "optical response and colour of a metal", "method": {"name": "r²SCAN", "program": "dft", "known_error": "In our tests on 21 metals, its reflectance near 633 nm missed the measured one by 4 percentage points in the median, but by 19 to 28 in copper, TiN and AuAl₂, and in an earlier test by 38 in VN."}, "notes": ["The spectrum is that of independent particles, without local fields or spin–orbit coupling. The free electrons' damping isn't calculated, but taken as 0.1 eV. The transitions between bands are smeared by 0.1 eV, and their lifetimes, which would smooth peaks and dips, are left out.", "A reflectance is a flat surface's at normal incidence, and the colour is that of its mirror reflection in daylight. They and ε are means over polarisations. The film is free-standing and has that mean ε, and the sunlight is AM1.5G. The sphere is far smaller than the wavelength, and a value for a range is a mean over photon energy.", "These are the figures of the magnetic order that is given, and can change much with that order. The plasma energy and colour can be far off if the moments are false.", "The lowest plasmon is taken as the first energy at which ε₁ rises through zero with an ε₂ under 2, or under 5 if that zero is sharp. The strongest peak of energy loss can lie far higher. Over 8 eV ε₁ often grazes zero, so the plasmon can be many eV wide, and another zero could have counted. Its energy hasn't been tested against measurement.", "The remaining notes are on the crystal's structure and ground state.", "r²SCAN puts the magnetic metals Cr, Fe and Co too low in energy beside many of their compounds, so one that has been made can seem unstable, most of all where that element is among its competing phases.", "r²SCAN can give a metal moments that are too large, or that the real one lacks, and can choose the wrong order."], "values": {"unscreened_plasma_energy_of_free_electrons_eV": 4.49, "least_unscreened_plasma_energy_over_polarisations_eV": 3.11, "polarisation_of_plasmon_and_onset": "across c", "lowest_plasmon_eV": 18.85, "interband_onset_eV": null, "reflectance_percent": {"450 nm": 49, "550 nm": 56, "633 nm": 62, "650 nm": 62}, "permittivity_at_633_nm": {"ε1": -6.1, "ε2": 24}, "interband_ε2": {"0.5 eV": 54, "0.75 eV": 44, "1 eV": 32, "1.25 eV": 32, "1.5 eV": 32, "2 eV": 22, "3 eV": 16, "5 eV": 11}, "plasmonic_quality_−ε1/ε2_at_633_nm": 0.26, "colour_CIELAB": {"L*": 79, "a*": 2, "b*": 7, "C*": 7}, "sunlight_absorbed_by_an_opaque_piece_percent": 40, "daylight_through_a_10_nm_film_percent": 23, "width_of_hyperbolic_range_eV": 0.0, "absorption_of_a_small_sphere_in_water_um2_per_um3": {"400 to 700 nm": 15, "700 to 1350 nm": 4.3}, "mean_interband_ε2_from_800_to_2500_nm": 38}, "structure": {"cell": {"a": 3.132, "c": 7.327}, "sites": [["Hf", "2g", 0, 0, 0.2794], ["Ta", "1c", 0.5, 0.5, 0], ["Co", "1d", 0.5, 0.5, 0.5]], "relaxed_in": "r²SCAN", "starting_structure": "a calculated one from the Alexandria database"}, "ground_state": {"method": "r²SCAN", "program": "dft", "energy_above_hull_meV_per_atom": 80, "magnetic_order": "ferromagnetic"}, "notes_on_the_results": {"notes": ["The free electrons' plasma energy is 4.49 eV (5.0 across c and 3.1 along c). The plasmon is given for light polarised across c, where the crystal conducts best. That polarisation's ε₁ first rises through zero at 1.09 eV, but with an ε₂ of 32 that is too damped to count as a plasmon. The lowest zero that is sharp, or has little loss, is the plasmon at 18.85 eV.", "For light polarised across c, the ε₂ of the transitions between bands is already over 1 at 0.3 eV, the lowest energy that is looked at, so no onset is given. A clear window, in which it stays under 1 just above the plasmon, is looked for only where the plasmon lies under 5 eV.", "At 633 nm, depending on the polarisation, it reflects 63% across c and 60% along c, a contrast of 3 points.", "The absorption of a small sphere of it in water has no strong, clear peak between 0.5 and 5 eV, but rises to 48 μm² per μm³ by 5 eV. The sphere's plasmon needs ε₁ near −3.5 and a small ε₂.", "From 2.27 eV to 2.90 eV, ε₁ is negative for one polarisation and positive for another, and that is the widest of several such stretches. But to count as hyperbolic it has to be larger in size than ε₂ in both, and no such range is 0.05 eV wide. Within that stretch it comes nearest at 2.60 eV, where ε is −2.3 + 15i across c and 4.2 + 17i along c."]}, "run_times": {"this_property": ["r²SCAN single point with independent-particle optics (4 atoms, 2,904 k-points, 726-point k-mesh for the optics, 85 bands, k·p interpolation between the k-points, spin-polarised): 2.2 min on 4 vCPUs (AMD EPYC)."]}}